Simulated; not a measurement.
{"formula": "Sr2RhPd3As4", "space_group": "P-4m2", "property": "electric field gradients and quadrupole couplings", "method": {"name": "r²SCAN", "program": "dft", "known_error": "In our tests on 74 crystals, 83 quadrupole couplings of various elements lay typically 10% from the measured ones, and within 25% four times in five, though small ones can be far off."}, "notes": ["The gradients are for atoms at rest. Vzz is the tensor's principal value of largest size. A coupling is the size of eQVzz/h, for the isotope's tabulated quadrupole moment Q (Stone, IAEA, INDC(NDS)-0833, 2021). A site's number counts its element's sites in the structure's order."], "caution": "Some of these results are doubtful; see the notes after them.", "values": {"sites": {"Sr": {"Vzz_1e21_V_per_m2": 0.32, "asymmetry": 0.82, "isotope": "87Sr", "quadrupole_coupling_size_MHz": 2.37, "highest_NQR_line_MHz": 0.373}, "Rh": {"Vzz_1e21_V_per_m2": 0.14, "asymmetry": 0.0}, "Pd1": {"Vzz_1e21_V_per_m2": null}, "Pd2": {"Vzz_1e21_V_per_m2": null}, "As1": {"Vzz_1e21_V_per_m2": -13.6, "asymmetry": 0.0, "Vzz_axis": "along c", "isotope": "75As", "quadrupole_coupling_size_MHz": 102, "highest_NQR_line_MHz": 51.2}, "As2": {"Vzz_1e21_V_per_m2": -13.2, "asymmetry": 0.0, "Vzz_axis": "along c", "isotope": "75As", "quadrupole_coupling_size_MHz": 99.6, "highest_NQR_line_MHz": 49.8}, "As3": {"Vzz_1e21_V_per_m2": -1.34, "asymmetry": 0.6, "Vzz_axis": "at right angles to c", "isotope": "75As", "quadrupole_coupling_size_MHz": 10.0, "highest_NQR_line_MHz": 5.32}}}, "structure": {"cell": {"a": 4.432, "c": 10.047}, "sites": [["Sr", "2g", 0, 0.5, 0.2537], ["Rh", "1a", 0, 0, 0], ["Pd", "1b", 0.5, 0.5, 0], ["Pd", "2g", 0, 0.5, 0.6241], ["As", "1c", 0.5, 0.5, 0.5], ["As", "1d", 0, 0, 0.5], ["As", "2g", 0, 0.5, 0.8763]], "relaxed_in": "r²SCAN", "starting_structure": "a calculated one from the Alexandria database"}, "ground_state": {"method": "r²SCAN", "program": "dft", "energy_above_hull_meV_per_atom": 55, "magnetic_order": "none"}, "notes_on_the_results": {"notes": ["In 10²¹ V/m², Vzz comes out as +3.23 (asymmetry 0.00) at Pd1 and −0.86 (asymmetry 0.32) at Pd2. That isn't given as a value, since it's what is left of large parts that cancel, on which our codes have disagreed.", "By Löwdin's projections, As1's p orbital along the axis of Vzz holds 1.32 electrons, and the two across it 1.10 each on average; As2's p orbital along the axis of Vzz holds 1.32 electrons, and the two across it 1.10 each on average; As3's p orbital along the axis of Vzz holds 1.20 electrons, and the two across it 1.21 each on average. These counts move charge from anions to cations, so they compare only between sites with like neighbours, and to about 0.03 electron. In our tests such counts followed large changes of a gradient, but not always those of about 10%.", "At Sr and Rh, a coarser mesh of k-points may change the gradient by up to a quarter, or by 0.04 × 10²¹ V/m² where it is small.", "Where the asymmetry is near 1, Vzz's sign and axis say little."]}, "run_times": {"this_property": ["r²SCAN single point with electric field gradients, 2 runs (10 atoms): 21 s (968 k-points) and 32 s (2,028 k-points) on 16 vCPUs (AMD EPYC).", "r²SCAN single point (10 atoms, 432 k-points): 50 s on 4 vCPUs (AMD EPYC).", "Together these used 17 vCPU-minutes."]}}